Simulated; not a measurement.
{"formula": "RbAlTe2", "space_group": "I4/mcm", "property": "band gap", "method": {"name": "HSE06, without phonons or spin–orbit coupling, but for the values that name the coupling", "program": "dft", "known_error": "In our tests on 150 semiconductors to which it gave 1 to 4 eV, HSE06 missed the measured gap by 0.3 eV on average, and was up to about 1 eV too narrow in ionic ones."}, "notes": ["HSE06's band edges were sought on its k-mesh, at points where the ground state's bands lie at or near their edges, and where its own levels pointed to a narrower gap. So a place that symmetry doesn't fix is usually taken from those bands, and is only rough.", "The change that spin–orbit coupling makes to the gap is from HSE06 made self-consistent with it.", "In our tests on 16 gaps under 4 eV, HSE06 with the coupling was 0.2 eV narrower than measured on average, and it can be 1 eV narrower in an ionic crystal.", "Coordinates of k are in the reciprocal axes of the conventional cell."], "structure": {"cell": {"a": 8.787, "c": 6.982}, "sites": [["Rb", "4a", 0, 0, 0.25], ["Al", "4b", 0, 0.5, 0.25], ["Te", "8h", 0.1605, 0.6605, 0]], "relaxed_in": "r²SCAN+rVV10", "starting_structure": "a calculated one, made by putting other elements into a structure from the Materials Project or the Crystallography Open Database and relaxing it with the learned potential PET-OMat"}, "values": {"band_gap_eV": 2.57, "gap_type": "indirect", "valence_top_at": "near k = (0.17, 0.17, 0)", "conduction_bottom_at": "zone-boundary point k = (1, 0, 0)", "least_direct_gap_eV": 2.71, "least_direct_gap_at": "zone-boundary point k = (1, 0, 0)", "band_gap_with_spin_orbit_eV": 2.3, "least_direct_gap_with_spin_orbit_eV": 2.7}, "ground_state": {"method": "r²SCAN+rVV10", "program": "dft", "energy_above_hull_meV_per_atom": 0, "band_gap_eV": 2.22, "band_gap_with_spin_orbit_eV": 1.97, "magnetic_order": "none"}, "run_times": {"this_property": ["HSE06 single point with band energies, 2 runs (8 atoms): 9 s (45 k-points, bands at 3 k-points) and 10 s (3×3×3 k-mesh, bands at 2 k-points) on 16 vCPUs.", "HSE06+SOC single point with band energies (8 atoms, 3×3×3 k-mesh, bands at 2 k-points): 31 s on 16 vCPUs (AMD EPYC 9R45).", "Together these used 13 vCPU-minutes."]}}